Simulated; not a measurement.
{"formula": "Sr8PtAg2", "space_group": "C2/m", "property": "electric field gradients and quadrupole couplings", "method": {"name": "r²SCAN", "program": "dft", "known_error": "These runs use's own PAW data, which differ from the ground state's."}, "notes": ["The gradients are for atoms at rest. Vzz is the tensor's principal value of largest size. A coupling is the size of eQVzz/h, for the isotope's tabulated quadrupole moment Q (Stone, IAEA, INDC(NDS)-0833, 2021). A site's number counts its element's sites in the structure's order.", "Spin–orbit coupling is left out, which can move the gradients at and beside Pt. In our tests it moved some heavy elements' by next to nothing, and Bi's in Bi₂Se₃ by over half.", "We haven't compared a gradient at Pt with measurement, so the known error doesn't cover it."], "caution": "Some of these results are doubtful; see the notes after them.", "values": {"sites": {"Sr1": {"Vzz_1e21_V_per_m2": -6.45, "asymmetry": 0.01, "isotope": "87Sr", "quadrupole_coupling_size_MHz": 47.5, "highest_NQR_line_MHz": 7.92}, "Sr2": {"Vzz_1e21_V_per_m2": -2.79, "asymmetry": 0.87, "isotope": "87Sr", "quadrupole_coupling_size_MHz": 20.6, "highest_NQR_line_MHz": 3.22}, "Sr3": {"Vzz_1e21_V_per_m2": -4.18, "asymmetry": 0.89, "isotope": "87Sr", "quadrupole_coupling_size_MHz": 30.8, "highest_NQR_line_MHz": 4.79}, "Pt": {"Vzz_1e21_V_per_m2": -6.18, "asymmetry": 0.68, "Vzz_axis": "along b"}, "Ag": {"Vzz_1e21_V_per_m2": -4.46, "asymmetry": 0.27}}}, "structure": {"cell": {"a": 13.667, "b": 9.877, "c": 7.441, "beta": 108.04}, "sites": [["Sr", "4i", 0.1317, 0, 0.751], ["Sr", "4i", 0.4182, 0, 0.2215], ["Sr", "8j", 0.1421, 0.203, 0.2456], ["Pt", "2a", 0, 0, 0], ["Ag", "4i", 0.3182, 0, 0.5645]], "relaxed_in": "r²SCAN", "starting_structure": "a calculated one from the Alexandria database"}, "ground_state": {"method": "r²SCAN", "program": "dft", "energy_above_hull_meV_per_atom": 39, "magnetic_order": "none"}, "notes_on_the_results": {"notes": ["At Pt, a coarser mesh of k-points changes the gradient by 11%.", "By Löwdin's projections in the DFT code, Pt's d orbitals hold 9.18 electrons, and dxy + dx²−y² − (dxz + dyz)/2 − dz² is −0.01, with z along the axis of Vzz. These counts move charge from anions to cations, so they compare only between sites with like neighbours, and to about 0.03 electron. A positive imbalance makes Vzz more positive, but uneven p orbitals, which aren't counted, often outweigh it.", "The gradient at Pt is what is left of large parts that cancel.", "At Sr1, Sr2, Sr3 and Ag, a coarser mesh of k-points may change the gradient by up to a quarter, or by 0.04 × 10²¹ V/m² where it is small.", "Where the asymmetry is near 1, Vzz's sign and axis say little."]}, "run_times": {"this_property": ["r²SCAN single point with electric field gradients (11 atoms, 441 k-points): 3.8 min on 4 vCPUs (Intel Xeon).", "r²SCAN single point with electric field gradients on a coarser k-mesh as a check (11 atoms, 175 k-points): 89 s on 4 vCPUs (Intel Xeon).", "r²SCAN single point (11 atoms, 175 k-points): 20 s on 16 vCPUs (AMD EPYC).", "Together these used 27 vCPU-minutes."]}}